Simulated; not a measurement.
{"formula": "Ag5Zn2F12", "space_group": "C2/m", "property": "electric field gradients and quadrupole couplings", "method": {"name": "r²SCAN", "program": "dft", "known_error": "In our tests on 74 crystals, none a known magnet or with a U, 83 quadrupole couplings lay typically 10% from the measured ones, but small ones can be far off, and in four salts with nearly degenerate d orbitals Fe's Mössbauer splittings were mostly 1.6 to 3 times too large."}, "notes": ["The gradients are for atoms at rest. Vzz is the tensor's principal value of largest size. A coupling is the size of eQVzz/h, for the isotope's tabulated quadrupole moment Q (Stone, IAEA, INDC(NDS)-0833, 2021). A site's number counts its element's sites in the structure's order.", "The gradients are those of the magnetic state, whose order, uneven filling of the orbitals or slight distortion can give a site a gradient or an asymmetry that the structure's symmetry forbids. Where it makes a site's atoms differ, the largest is given. An NQR line leaves out the hyperfine field of that order, which would split it.", "The remaining notes are on the crystal's structure and ground state.", "r²SCAN can choose the wrong magnetic order, or give one to a crystal that really has none."], "caution": "Some of these results are doubtful; see the notes after them.", "structure": {"cell": {"a": 12.409, "b": 6.036, "c": 7.321, "beta": 104.73}, "sites": [["Ag", "2a", 0, 0, 0], ["Ag", "4i", 0.2925, 0, 0.6526], ["Ag", "4i", 0.3297, 0, 0.1276], ["Zn", "4h", 0, 0.2434, 0.5], ["F", "4i", 0.0391, 0, 0.3457], ["F", "4i", 0.4757, 0, 0.6664], ["F", "8j", 0.1331, 0.2405, 0.0442], ["F", "8j", 0.1634, 0.2683, 0.6477]], "relaxed_in": "r²SCAN", "starting_structure": "a calculated one from the Alexandria database"}, "values": {"sites": {"Ag1": {"Vzz_1e21_V_per_m2": -19.4, "asymmetry": 0.11}, "Ag2": {"Vzz_1e21_V_per_m2": 7.77, "asymmetry": 0.63}, "Ag3": {"Vzz_1e21_V_per_m2": -14.0, "asymmetry": 0.06}, "Zn": {"Vzz_1e21_V_per_m2": -1.99, "asymmetry": 0.48, "Vzz_axis": "along b", "isotope": "67Zn", "quadrupole_coupling_size_MHz": 5.88, "highest_NQR_line_MHz": 1.69}, "F1": {"Vzz_1e21_V_per_m2": -6.15, "asymmetry": 0.14}, "F2": {"Vzz_1e21_V_per_m2": -2.73, "asymmetry": 0.36}, "F3": {"Vzz_1e21_V_per_m2": 14.1, "asymmetry": 0.3}, "F4": {"Vzz_1e21_V_per_m2": -7.79, "asymmetry": 0.84}}}, "ground_state": {"method": "r²SCAN", "program": "dft", "energy_above_hull_meV_per_atom": 32, "magnetic_order": "antiferromagnetic", "kind_of_order_is_decided_in_this_method": false}, "notes_on_the_results": {"notes": ["Where the asymmetry is near 1, Vzz's sign and axis say little.", "The remaining notes are on the crystal's structure and ground state.", "The magnetic order is undecided, since the lowest states are too close to rank with confidence.", "Without a U, the gap in r²SCAN of a compound with moments on an open d shell can be several times too narrow."]}, "run_times": {"this_property": ["r²SCAN single point with electric field gradients (38 atoms, 72 k-points, spin-polarised): 41 s on 16 vCPUs (AMD EPYC)."]}}